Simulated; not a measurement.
{"formula": "RbAlCl4", "space_group": "Pnma", "property": "refractive index and optical absorption", "method": {"name": "r²SCAN+rVV10 by independent particles, moved to HSE06's gap, without excitons, local fields, phonons or spin–orbit coupling", "program": "dft", "known_error": "In our tests on 54 crystals with direct gaps over 1.2 eV, it missed the refractive index measured below the gap by 3% on average, while Abbe numbers were about a quarter too high, and absorption near the edge was often only half the measured."}, "notes": ["The onsets rest on HSE06's gap, which is too narrow in such halides, and leave out excitons, which lower a real edge and so take back part of that error. In our tests on five, that gap lay from 1.5 eV under the measured edge of absorption to 0.3 above it.", "The remaining notes are on the crystal's structure and ground state.", "The gap of a halide in r²SCAN+rVV10 is typically 25 to 35% too narrow, by our tests."], "values": {"refractive_index_at_long_wavelengths": 1.61, "electronic_permittivity": 2.58, "refractive_index_at_589_nm": 1.62, "refractive_index_at_589_nm_by_polarisation": {"along a": 1.63, "along b": 1.62, "along c": 1.62}, "birefringence_at_long_wavelengths": 0.008, "birefringence_at_589_nm": 0.008, "abbe_number": 53, "onset_of_direct_absorption_at_1_per_μm_eV": 7.18, "onset_above_band_gap_eV": 0.32, "onset_of_direct_absorption_at_10_per_μm_eV": 7.87, "direct_absorption_at_589_nm_per_μm": 0, "efficiency_of_an_ideal_solar_cell_0.5_μm_thick_by_direct_absorption_percent": 0.0}, "structure": {"cell": {"a": 10.961, "b": 6.966, "c": 9.16}, "sites": [["Rb", "4c", 0.1826, 0.25, 0.1771], ["Al", "4c", 0.0696, 0.25, 0.6892], ["Cl", "4c", 0.2278, 0.25, 0.5526], ["Cl", "4c", 0.4035, 0.25, 0.933], ["Cl", "8d", 0.0774, 0.002, 0.8276]], "relaxed_in": "r²SCAN+rVV10", "starting_structure": "a calculated one from the Materials Project"}, "ground_state": {"method": "r²SCAN+rVV10", "program": "dft", "energy_above_hull_meV_per_atom": 0, "magnetic_order": "none"}, "notes_on_the_results": {"notes": ["Every transition is moved up by 0.74 eV, which makes the least direct gap 6.86 eV, as in HSE06. That is also its band gap.", "The transition across r²SCAN+rVV10's least direct gap, at Γ, is weak: its Kane energy 2|p|²/m is 0.08 eV, as a mean over polarisations (0.00 along a, 0.24 along b and 0.00 along c). The first transition at that point whose mean Kane energy is 1 eV or more lies 0.31 eV higher.", "Direct absorption that is under 1 per μm, but can still matter in a thick piece, begins at the least direct gap of 6.86 eV.", "Some polarisation reaches 1 per μm at 7.15 eV, and at 7.35 eV all of them do, a spread of 0.20 eV. By axis, it is first reached at 7.35 eV along a, 7.15 eV along b and 7.19 eV along c.", "Up to 14 eV, the mean ε₂, smoothed by 0.1 eV, has peaks of 4.1 at 9.2 eV and 5.2 at 10.6 eV."]}, "run_times": {"this_property": ["HSE06 single point with band energies (24 atoms, 12 k-points, bands at 6 k-points): 26 s on 32 vCPUs (AMD EPYC).", "r²SCAN+rVV10 single point with independent-particle optics (24 atoms, 24 k-points, 12-point k-mesh for the optics, 213 bands, k·p interpolation between the k-points): 3.2 min on 4 vCPUs (Intel Xeon).", "r²SCAN+rVV10 single point with independent-particle optics (24 atoms, 24 k-points, 1 k-point for the optics, 76 empty bands): 94 s on 4 vCPUs (Intel Xeon).", "Together these used 33 vCPU-minutes."]}}